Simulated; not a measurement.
{"formula": "CsMnO4", "space_group": "Pnma", "property": "elastic stiffness", "method": {"name": "r²SCAN, from the stresses under strains of about 1% with the atoms relaxed, at 0 K", "program": "dft", "known_error": "In our tests of r²SCAN on semiconductors and insulators without moments, the bulk modulus was typically 6% from the measured one (167 crystals), and the shear modulus 4%, mostly too high (57)."}, "notes": ["The constants are the independent ones, in Voigt's notation, with x along a and y in the plane of a and b.", "The first three moduli are a polycrystal's, as Hill's means of Reuss's and Voigt's bounds, and they give the sound speeds and the Debye temperature. The hydrostatic bulk modulus is a single crystal's, in the limit of zero pressure. The minimum conductivity is Cahill's estimate of what vibrations alone would carry in the same solid fully disordered, at high temperature, and isn't the crystal's.", "An elastically stable crystal can still have unstable vibrations.", "The remaining notes are on the crystal's structure and ground state.", "The gap in r²SCAN is typically 20 to 30% too narrow, by our tests."], "structure": {"cell": {"a": 10.042, "b": 5.742, "c": 7.973}, "sites": [["Cs", "4c", 0.1954, 0.25, 0.1483], ["Mn", "4c", 0.04, 0.25, 0.7103], ["O", "4c", 0.126, 0.25, 0.5424], ["O", "4c", 0.3846, 0.25, 0.8312], ["O", "8d", 0.0751, 0.0238, 0.8184]], "relaxed_in": "r²SCAN", "starting_structure": "a measured one from the Crystallography Open Database"}, "values": {"bulk_modulus_GPa": 16.4, "shear_modulus_GPa": 6.8, "young_modulus_GPa": 17.9, "poisson_ratio": 0.32, "elastically_stable": true, "elastic_constants_GPa": {"C11": 29.7, "C12": 13.3, "C13": 11.9, "C22": 24.0, "C23": 7.6, "C33": 30.3, "C44": 2.9, "C55": 8.0, "C66": 9.5}, "density_g_per_cm3": 3.64, "hydrostatic_bulk_modulus_GPa": 16.2, "bulk_modulus_bounds_GPa": [16.2, 16.6], "shear_modulus_bounds_GPa": [6.1, 7.5], "universal_anisotropy_index": 1.2, "bulk_over_shear_modulus": 2.43, "young_moduli_along_x_y_z_GPa": [20.2, 17.8, 25.2], "linear_compressibilities_along_x_y_z_per_TPa": [12.7, 28.0, 21.0], "longitudinal_sound_speed_km_per_s": 2.65, "transverse_sound_speed_km_per_s": 1.36, "mean_sound_speed_km_per_s": 1.53, "debye_temperature_K": 170, "minimum_lattice_thermal_conductivity_W_per_m_K": 0.42}, "measured": ["Measured: density 3.597 g/cm³ (orthorhombic)."], "ground_state": {"method": "r²SCAN", "program": "dft", "energy_above_hull_meV_per_atom": 0, "magnetic_order": "none"}, "run_times": {"this_property": ["r²SCAN relaxation in a fixed cell for the elastic constants, 7 runs (24 atoms, 54 k-points): from 12 s (2 steps) to 25 s (6 steps) on 16 vCPUs (AMD EPYC), summing to 2.6 min."]}}